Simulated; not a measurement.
{"property": "hyperfine couplings of a paramagnetic defect, as ESR and ENDOR would see them", "host": "monoclinic ZrO₂", "formula": "ZrO2", "defect": "Nb on a site of Zr next to Y on a site of Zr", "symbol": "Nb_Zr–Y_Zr", "charge": 1, "spin_S": "1/2", "method": "Every coupling is calculated by DFT, and not measured, in the plane-wave PAW program VASP 6.6.1 (a patched build), with the tensors as in Szász, Hornos, Marsman and Gali (Phys. Rev. B 88, 075202). Each is under its method's name: the screened hybrid HSE06; DD-PBE0, an unscreened hybrid with a share of 1/ε∞ = 0.206 of exact exchange (with ε∞ from r²SCAN in our DFT code); the meta-GGA r²SCAN; or the GGA PBEsol. With less exact exchange a trapped carrier tends to spread further. The cell has 144 sites, on r²SCAN's lattice from our DFT code, with the Γ point alone, a cutoff of 400 eV and the PAW files Nb_sv, O, Y_sv and Zr_sv_GW. The starting structure and the spin came from an earlier search over sites, shapes and spins, in r²SCAN and HSE06 in our DFT code. HSE06 relaxed it at that spin, aiming at forces under 0.05 eV/Å. Each method was then made self-consistent at that one structure and spin, from HSE06's orbitals. The contact term includes VASP's perturbative term for the core's polarisation at Nb and O, which VASP finds with a GGA's potential in every method. It leaves out the frozen core's polarisation at Y and Zr. The calculation is scalar-relativistic, with no spin–orbit coupling, and so has no g shift and no orbital term. It has no vibrations either. Nuclear spins, moments and abundances are from EasySpin's table, after Stone (IAEA INDC(NDS)-0658 and 0650).", "lab_check": "For nuclei other than transition-metal guests' own, the method passed its check against 73 measured couplings of 45 centres: HSE06's median error in a coupling's size was 7%, with 65 within 30%. DD-PBE0's was 7%, r²SCAN's 10% and PBEsol's 19%. HSE06's median error in 16 measured quadrupole couplings' sizes was 8%, and 58 of 71 centres had the point group of their source's model. Signs weren't checked, and many of the measured values were read from abstracts or from others' tables. Another 8 measured centres have no finished calculation.", "known_error": "In tests in HSE06 on a few centres, the largest coupling of the atom with the most spin changed by up to 7% in a cell twice as large (5 centres, in SiC, AlN, Si₃N₄ and HfO₂), by up to 3% with a higher cutoff and finer grids (9 centres), and by under 1% when relaxed further (10). In the first two of those tests, weaker couplings changed by up to 11% and 6%. All of those were at the Γ point. For five more centres in smaller cells of InGaZnO₄, In₂O₃ and ZnO, three of them at a mean-value point, the higher cutoff and finer grids changed none by over 4%. In narrower gaps the spin reaches further, and the errors are larger: for Se⁺ in Si, in PBEsol, 512 sites on a mesh changed the nearest Si's coupling by about 20%, and a weaker one by over a factor of two. Each PAW file was tested on a few small radicals or free ions, against all-electron X2C in PySCF in the same functional, with the coupling's operator by our own code. Each isotope below has VASP's error in a for the worst test with s-like spin, and for the worst with pure p or d spin, whose a comes from polarisation alone, where there was such a test. Those errors are percentages of the all-electron HSE06 value, and a positive one lies on the side away from zero. With p or d spin, much of r²SCAN's and PBEsol's difference from HSE06 in a is this error in the core's treatment, so b and the atoms' spins compare the functionals more fairly. The field gradients weren't tested in that way. Quadrupole couplings of B, Zn, Ga, Ge and In may be somewhat off. Searching 61 defects again, with three times the random moves, found a lower state at 7 of their 183 stable charges (4%).", "definitions": "Couplings are for H = S·A·I, with the state's whole spin S, and include the sign of the isotope's magnetic moment. The isotropic part a is the contact term. The axial part b is half of the dipolar principal value of largest size, so an axial tensor has a + 2b along its axis and a − b across it. At g = 2, 28.0 MHz splits a line by 1 mT. Vzz is the electric field gradient's principal value of largest size, and η is |Vxx − Vyy|/|Vzz|. In the methods other than HSE06, b and Vzz are from the principal values whose axes lie nearest to HSE06's. An atom's spin is the net spin, in electrons, of all the space that is nearer to it than to any other atom, so a vacancy's is shared among its neighbours. The parts by angular momentum are those within its PAW sphere, which misses much of a diffuse orbital and can take in some of a neighbour's. Places are in Å from the defect's middle. They and the axes are in the Cartesian frame of the primitive cell below. A small v is a vacancy.", "notes": ["A small a of Zr is rough, and wasn't used in finding the point group. The couplings were calculated with VASP's fine grid doubled. "], "structure_in_HSE06": {"in_words": "One Nb lies on a 7-fold site of Zr, with 7 O at 1.89 to 2.28 Å. One Y lies on a 7-fold site of Zr, with 7 O at 2.18 to 2.36 Å. Those two atoms are 3.99 Å apart.", "atoms_as_element_x_y_z_spin": ["Nb 1.44 -1.36 -0.19 0.00", "Y -1.44 1.36 0.19 0.00", "O -0.11 -0.32 -0.45 0.02", "O 0.33 -2.78 0.48 0.00", "O 0.75 -1.97 -2.05 0.00", "O 2.97 -2.41 -1.13 0.00", "O 2.10 0.10 1.15 0.01", "O 0.39 2.46 0.62 0.00", "O 2.56 -2.35 1.42 0.00", "O -2.19 2.87 -1.25 0.00", "O 2.55 0.21 -1.41 0.00", "O -3.02 0.11 1.31 0.01", "O -2.56 0.20 -1.46 0.00", "O -2.60 2.89 1.49 0.00", "O -0.57 0.55 2.24 0.83"]}, "spin_on_all_atoms_by_element": {"HSE06": {"Nb": 0.0, "O": 1.04, "Y": -0.01, "Zr": -0.04}, "DD-PBE0": {"Nb": 0.0, "O": 1.04, "Y": -0.01, "Zr": -0.04}, "r²SCAN": {"Nb": 0.0, "O": 1.05, "Y": -0.01, "Zr": -0.05}, "PBEsol": {"Nb": 0.0, "O": 1.06, "Y": 0.0, "Zr": -0.05}}, "isotopes": {"⁸⁹Y": {"I": "1/2", "γ/2π_MHz/T": -2.095, "natural_abundance_percent": 100.0, "tests_on_radicals": {"with pure d spin": "none", "with s-like spin": {"all_electron_a_in_HSE06_MHz": -782, "VASP's_error_percent": {"HSE06": 3, "r²SCAN": 4, "PBEsol": 3}}, "VASP's_error_in_b_in_HSE06_percent": 8}}, "⁹³Nb": {"I": "9/2", "γ/2π_MHz/T": 10.452, "Q_barn": -0.32, "natural_abundance_percent": 100.0, "tests_on_radicals": {"with pure d spin": {"all_electron_a_in_HSE06_MHz": -672, "VASP's_error_percent": {"HSE06": -18, "r²SCAN": -32, "PBEsol": -20}}}}, "¹⁷O": {"I": "5/2", "γ/2π_MHz/T": -5.774, "Q_barn": -0.0256, "natural_abundance_percent": 0.038, "tests_on_radicals": {"with s-like spin": {"all_electron_a_in_HSE06_MHz": -275, "VASP's_error_percent": {"HSE06": 3, "r²SCAN": 15, "PBEsol": 6}}, "with pure p spin": {"all_electron_a_in_HSE06_MHz": -58.8, "VASP's_error_percent": {"HSE06": 5, "r²SCAN": 69, "PBEsol": 19}}, "VASP's_error_in_b_in_HSE06_percent": 2}}, "⁹¹Zr": {"I": "5/2", "γ/2π_MHz/T": -3.975, "Q_barn": -0.176, "natural_abundance_percent": 11.22, "tests_on_radicals": {"with pure d spin": {"all_electron_a_in_HSE06_MHz": 241, "VASP's_error_percent": {"HSE06": 16, "r²SCAN": 58}}, "with s-like spin": {"all_electron_a_in_HSE06_MHz": -255, "VASP's_error_percent": {"HSE06": -12, "r²SCAN": -9, "PBEsol": -10}}, "VASP's_error_in_b_in_HSE06_percent": 0}}}, "about_the_shells": "No symmetry was imposed on the runs. The approximate point group has those of the crystal's operations that keep the nearby atoms within 0.07 Å (0.2 Å in a flexible network, if its bonds match), and the main spins and their couplings within 15%, in HSE06 or on a mesh if one was run. Spins and tensors are averaged over it, since the supercell and its k-point often have less symmetry than the defect. Where they split like nuclei by more than that, the group found is too low. A shell is the nuclei of one element that lie about as far from the defect's middle and whose principal values match within about 5% of the largest, by symmetry or by chance. Its values are their mean, and its place, neighbours and axis are those of one of them. Only the defect's own atoms, those with the most spin and the most strongly coupled are given, and none that lies nearly as close to the defect's image in the next cell. The values are for one frozen structure, whose spin can be gathered on fewer atoms than ESR finds. A real centre that hops or tunnels between like distortions shows their average, and one on another of the host's sites may differ.", "approximate_point_group": "C1", "shells": [{"nucleus": "⁸⁹Y", "count": 1, "role": "the defect's own", "place_Å": "-1.44 1.36 0.19", "from_the_nearest_atom_with_the_most_spin_Å": 2.36, "neighbours": "7 O at 2.18 to 2.36 Å", "spin_on_each_atom": {"HSE06": -0.005, "DD-PBE0": -0.005, "r²SCAN": -0.005, "PBEsol": -0.004}, "spin_in_its_sphere_in_HSE06": {"s": -0.001, "p": -0.003, "d": -0.006}, "isotropic_a_MHz": {"HSE06": 3.33, "DD-PBE0": 3.17, "r²SCAN": 3.35, "PBEsol": 2.58}, "axial_b_MHz": {"HSE06": 0.13, "DD-PBE0": 0.12, "r²SCAN": 0.13, "PBEsol": 0.05}, "principal_values_in_HSE06_MHz": [3.58, 3.29, 3.12], "axis_of_b_in_HSE06": "-0.45 0.80 -0.40"}, {"nucleus": "⁹³Nb", "count": 1, "role": "the defect's own", "place_Å": "1.44 -1.36 -0.19", "from_the_nearest_atom_with_the_most_spin_Å": 3.69, "neighbours": "7 O at 1.89 to 2.28 Å", "spin_on_each_atom": {"HSE06": -0.002, "DD-PBE0": -0.002, "r²SCAN": -0.003, "PBEsol": -0.003}, "spin_in_its_sphere_in_HSE06": {"d": -0.002}, "isotropic_a_MHz": {"HSE06": -1.9, "DD-PBE0": -1.99, "r²SCAN": -2.32, "PBEsol": -3.29}, "core's_part_of_a_in_HSE06_MHz": 0.08, "axial_b_MHz": {"HSE06": 0.39, "DD-PBE0": 0.37, "r²SCAN": 0.31, "PBEsol": 0.23}, "principal_values_in_HSE06_MHz": [-2.44, -2.13, -1.13], "axis_of_b_in_HSE06": "-0.59 0.42 0.69", "quadrupole_coupling_eQVzz/h_MHz": {"HSE06": -70.6, "DD-PBE0": -70.3, "r²SCAN": -69.0, "PBEsol": -68.8}, "η_in_HSE06": 0.95}, {"nucleus": "¹⁷O", "count": 1, "role": "the one with the most spin in HSE06", "place_Å": "-0.57 0.55 2.24", "neighbours": "2 Zr at 2.17 to 2.19 Å and 1 Y at 2.36 Å", "spin_on_each_atom": {"HSE06": 0.831, "DD-PBE0": 0.799, "r²SCAN": 0.695, "PBEsol": 0.498}, "spin_in_its_sphere_in_HSE06": {"s": 0.011, "p": 0.658}, "isotropic_a_MHz": {"HSE06": -43.1, "DD-PBE0": -39.2, "r²SCAN": -80.0, "PBEsol": -17.6}, "core's_part_of_a_in_HSE06_MHz": 103, "axial_b_MHz": {"HSE06": -122, "DD-PBE0": -118, "r²SCAN": -103, "PBEsol": -71.9}, "principal_values_in_HSE06_MHz": [-287, 79.1, 78.4], "axis_of_b_in_HSE06": "-0.54 0.74 0.41", "quadrupole_coupling_eQVzz/h_MHz": {"HSE06": -14.9, "DD-PBE0": -14.3, "r²SCAN": -12.4, "PBEsol": -8.23}, "η_in_HSE06": 0.26}, {"nucleus": "¹⁷O", "count": 1, "place_Å": "-0.17 -1.94 3.11", "from_the_nearest_atom_with_the_most_spin_Å": 2.68, "neighbours": "3 Zr at 2.07 to 2.19 Å", "spin_on_each_atom": {"HSE06": 0.062, "DD-PBE0": 0.071, "r²SCAN": 0.086, "PBEsol": 0.092}, "spin_in_its_sphere_in_HSE06": {"s": 0.002, "p": 0.056}, "isotropic_a_MHz": {"HSE06": -10.2, "DD-PBE0": -10.0, "r²SCAN": -14.4, "PBEsol": -6.74}, "core's_part_of_a_in_HSE06_MHz": 9.04, "axial_b_MHz": {"HSE06": -10.7, "DD-PBE0": -12.0, "r²SCAN": -14.2, "PBEsol": -14.2}, "principal_values_in_HSE06_MHz": [-31.6, 0.6, 0.44], "axis_of_b_in_HSE06": "0.20 0.83 -0.52", "quadrupole_coupling_eQVzz/h_MHz": {"HSE06": 0.96, "DD-PBE0": 1.03, "r²SCAN": 1.15, "PBEsol": 1.12}, "η_in_HSE06": 0.84}, {"nucleus": "¹⁷O", "count": 1, "place_Å": "-0.19 3.13 3.19", "from_the_nearest_atom_with_the_most_spin_Å": 2.77, "neighbours": "3 Zr at 2.03 to 2.17 Å", "spin_on_each_atom": {"HSE06": 0.055, "DD-PBE0": 0.061, "r²SCAN": 0.075, "PBEsol": 0.083}, "spin_in_its_sphere_in_HSE06": {"s": 0.002, "p": 0.05}, "isotropic_a_MHz": {"HSE06": -9.58, "DD-PBE0": -9.21, "r²SCAN": -13.1, "PBEsol": -5.93}, "core's_part_of_a_in_HSE06_MHz": 8.04, "axial_b_MHz": {"HSE06": -9.53, "DD-PBE0": -10.5, "r²SCAN": -12.4, "PBEsol": -12.8}, "principal_values_in_HSE06_MHz": [-28.7, -0.24, 0.14], "axis_of_b_in_HSE06": "0.44 0.90 0.04", "quadrupole_coupling_eQVzz/h_MHz": {"HSE06": -1.31, "DD-PBE0": -1.37, "r²SCAN": -1.48, "PBEsol": -1.38}, "η_in_HSE06": 0.76}, {"nucleus": "¹⁷O", "count": 1, "place_Å": "-0.11 -0.32 -0.45", "from_the_nearest_atom_with_the_most_spin_Å": 2.86, "neighbours": "1 Nb at 1.89 Å, 1 Zr at 2.23 Å and 1 Y at 2.24 Å", "spin_on_each_atom": {"HSE06": 0.023, "DD-PBE0": 0.025, "r²SCAN": 0.034, "PBEsol": 0.041}, "spin_in_its_sphere_in_HSE06": {"s": 0.001, "p": 0.021}, "isotropic_a_MHz": {"HSE06": -4.8, "DD-PBE0": -4.59, "r²SCAN": -6.5, "PBEsol": -3.29}, "core's_part_of_a_in_HSE06_MHz": 3.46, "axial_b_MHz": {"HSE06": -4.22, "DD-PBE0": -4.59, "r²SCAN": -5.92, "PBEsol": -6.4}, "principal_values_in_HSE06_MHz": [-13.2, -0.73, -0.42], "axis_of_b_in_HSE06": "-0.29 -0.03 0.96", "quadrupole_coupling_eQVzz/h_MHz": {"HSE06": -0.79, "DD-PBE0": -0.72, "r²SCAN": -0.6, "PBEsol": -0.41}, "η_in_HSE06": 0.88}, {"nucleus": "⁹¹Zr", "count": 1, "place_Å": "1.17 1.82 2.45", "from_the_nearest_atom_with_the_most_spin_Å": 2.17, "neighbours": "7 O at 2.03 to 2.34 Å", "spin_on_each_atom": {"HSE06": -0.015, "DD-PBE0": -0.015, "r²SCAN": -0.016, "PBEsol": -0.012}, "spin_in_its_sphere_in_HSE06": {"s": -0.003, "p": -0.001, "d": -0.011}, "isotropic_a_MHz": {"HSE06": 10.7, "DD-PBE0": 10.0, "r²SCAN": 9.07, "PBEsol": 6.96}, "axial_b_MHz": {"HSE06": 0.62, "DD-PBE0": 0.58, "r²SCAN": 0.53, "PBEsol": 0.32}, "principal_values_in_HSE06_MHz": [11.9, 10.5, 9.65], "axis_of_b_in_HSE06": "0.83 0.54 -0.13", "quadrupole_coupling_eQVzz/h_MHz": {"HSE06": 24.9, "DD-PBE0": 24.4, "r²SCAN": 22.5, "PBEsol": 20.1}, "η_in_HSE06": 0.87}, {"nucleus": "⁹¹Zr", "count": 1, "place_Å": "-1.99 -0.97 2.92", "from_the_nearest_atom_with_the_most_spin_Å": 2.19, "neighbours": "7 O at 2.07 to 2.19 Å", "spin_on_each_atom": {"HSE06": -0.014, "DD-PBE0": -0.014, "r²SCAN": -0.016, "PBEsol": -0.012}, "spin_in_its_sphere_in_HSE06": {"s": -0.002, "p": -0.001, "d": -0.011}, "isotropic_a_MHz": {"HSE06": 10.3, "DD-PBE0": 9.87, "r²SCAN": 9.32, "PBEsol": 6.54}, "axial_b_MHz": {"HSE06": 0.57, "DD-PBE0": 0.52, "r²SCAN": 0.44, "PBEsol": 0.25}, "principal_values_in_HSE06_MHz": [11.4, 10.2, 9.25], "quadrupole_coupling_eQVzz/h_MHz": {"HSE06": -26.8, "DD-PBE0": -26.1, "r²SCAN": -23.5, "PBEsol": -20.7}, "η_in_HSE06": 0.49}], "agreement_between_methods": {"about": "Each is against HSE06. The overlap is 1 − Σ|s − s′|/Σ(|s| + |s′|) over all atoms, and is 1 where their spins are the same. The counts and the mean are over the shells above that have a principal value of 5 MHz or more in HSE06, and the mean is of the changes' sizes, in the principal value whose axis lies nearest to that of HSE06's largest. DD-PBE0 has nearly HSE06's share of exact exchange in this host, so their agreement is little test.", "DD-PBE0": {"overlap_of_the_atoms'_spins": 0.97, "shells_with_the_same_sign_of_a": "6 of 6", "same_strongest_shell": true, "mean_change_in_the_largest_principal_value_percent": 5}, "r²SCAN": {"overlap_of_the_atoms'_spins": 0.86, "shells_with_the_same_sign_of_a": "6 of 6", "same_strongest_shell": true, "mean_change_in_the_largest_principal_value_percent": 22}, "PBEsol": {"overlap_of_the_atoms'_spins": 0.68, "shells_with_the_same_sign_of_a": "6 of 6", "same_strongest_shell": true, "mean_change_in_the_largest_principal_value_percent": 27}}, "host_crystal": {"space_group": "P2_1/c", "primitive_cell_Å": ["5.1534 0.0000 -0.0098", "0.0000 5.2249 0.0000", "-0.8617 0.0000 5.2606"], "supercell_matrix": [[-1, -2, -1], [1, -2, 1], [-2, 1, 1]], "nearest_image_Å": 12.5}, "run_times": ["a rough start in PBEsol or PBEsol+U, an HSE06 relaxation, and the couplings in HSE06 and then in the three other methods, in VASP (144 atoms): 8,217 s on 16 vCPUs (Intel Xeon)."]}